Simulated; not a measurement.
{"formula": "La2Au3Ga4Sn", "space_group": "P-4m2", "property": "vacancy", "of": {"defect": "Sn vacancy", "charge": 0}, "method": {"name": "r²SCAN supercell, relaxed in a fixed cell", "program": "dft", "known_error": "In 25 pure metals the vacancy's energy was 0.3 eV from the measured one on average and up to 1.1 eV off; no alloy or metallic compound was checked, and of magnetic compounds only two oxides, whose O vacancies were 0.3 and 0.9 eV too high."}, "notes": ["It is in a supercell of 50 atoms that repeats every 9.9 Å.", "Its cell was run without spin, so no moment was looked for.", "In the compound the chemical potential of Sn is at most its element's, and wherever it is lower, the vacancy costs less by as much.", "The values leave out spin–orbit coupling."], "caution": "Some of these results are doubtful; see the notes after them.", "structure": {"cell": {"a": 4.432, "c": 10.909}, "sites": [["La", "2g", 0, 0.5, 0.2603], ["Au", "1a", 0, 0, 0], ["Au", "2g", 0, 0.5, 0.6242], ["Ga", "1c", 0.5, 0.5, 0.5], ["Ga", "1d", 0, 0, 0.5], ["Ga", "2g", 0, 0.5, 0.8526], ["Sn", "1b", 0.5, 0.5, 0]], "relaxed_in": "r²SCAN", "starting_structure": "a calculated one from the Alexandria database"}, "values": {"formation_energy_with_its_atom_put_in_its_element_eV": 0.62, "the_same_with_no_atom_moved_eV": 1.24, "element_as": "grey Sn (space group Fd-3m)", "change_of_net_moment_muB": null}, "ground_state": {"method": "r²SCAN", "program": "dft", "energy_above_hull_meV_per_atom": 15, "magnetic_order": "none"}, "notes_on_the_results": {"notes": ["The energy with no atom moved is rough, since it adds the gain by relaxing as found on the relaxation's coarser k-points.", "Relaxing moves the nearest atoms: 4 Ga by 0.42 Å inwards; 4 Au by 0.05 Å inwards.", "The final run's finer k-points raised the vacancy's energy by 0.10 eV, which is included. A learned potential (PET-OMat) gave DFT its first guess, and found no other low minimum by pushing the atoms around this vacancy. From the undistorted crystal, DFT reached the same energy."]}, "run_times": {"this_property": ["The learned potential PET-OMat, relaxations of a supercell with a vacancy (49 atoms, 1 defect position): 29 s on 16 vCPUs (Intel Xeon).", "r²SCAN relaxation in a fixed cell, 3 runs (18 k-points): from 46 s (49 atoms, 5 steps) to 67 s (49 atoms, 6 steps) on 16 vCPUs (AMD EPYC), summing to 2.8 min.", "r²SCAN single point, 3 runs: from 25 s (49 atoms, 18 k-points) to 2.8 min (49 atoms, 144 k-points) on 16 vCPUs (AMD EPYC), summing to 3.9 min.", "r²SCAN single point (10 atoms, 90 k-points): 36 s on 4 vCPUs (Intel Xeon).", "Together these used 2.0 vCPU-hours.", "Its runs, timed or not, include those on the perfect crystal, but not any shared ones behind its element's energy."]}}